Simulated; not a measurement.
{"material": "amorphous C₅₁H₂₉Si₁₅O₅ at 2.197 g/cm³", "nominal_atomic_percent": {"C": 51.0, "H": 29.0, "O": 5.0, "Si": 15.0}, "how_its_cells_were_made": "Learned potentials (NEPs) cooled 6 melts of about 124 atoms (starting temperature 3800 to 4000 K) at 8.3 to 35 K/ps, at the stated density. Of several coolings of each, the amorphous one of lowest energy was annealed by the learned potential PET-MAD. The amorphous ones were 6 from NEP89. VASP, in r²SCAN+rVV10 without spin, then relaxed each glass's atoms at 0 K. Springs hindered gas molecules from forming while it was hot, and O from bonding to C or H. The density is an input. So fast a quench leaves far more dangling bonds than a real film has, and the composition may really crystallise or unmix.", "cells": 6, "density": {"method": "It's an input.", "g_per_cm3": 2.2}, "pressure": {"method": "The static pressure at that density, in r²SCAN+rVV10 by our DFT code.", "known_error": "It was within 1.5 GPa of VASP's in 19 films. It depends on the quench, and isn't a prediction of a deposited film's stress.", "gpa": 3.5}, "thermal_conductivity": {"method": "Calculated by the harmonic theory of Allen and Feldman, in r²SCAN+rVV10 without spin, by our plane-wave PAW DFT code. That relaxed each cell's atoms again at its volume, to 0.003 eV/Å, and found its force constants by perturbation theory, at 500 eV and the k-point (¼, ¼, ¼). They were interpolated to 4×4×4 wavevectors, with the long-ranged forces of the Born charges. Those forces are left out in cells 1, 2, 3, 4 and 5, where the filled and empty levels at that k-point, which may be a defect's, lie within 0.5 eV, and the levels there are smeared by 0.05 eV. A mode's diffusivity sums its couplings to the others by the heat flux, and we gave that sum's delta function a Gaussian's standard deviation of 2.1 to 2.2 meV, which is four spacings of the lower half of the modes. The modes have Bose–Einstein statistics, and the structure is frozen at every temperature. Anharmonicity, the long free paths of sound waves, any electrons' heat and a film's interfaces are left out.", "known_error": "It failed its check, and can read far too low. For 17 films of silicon nitride, silicon and carbon at room temperature, it gave a median 0.7 of the measured value, and 0.4 to 1.0 for eight in ten. It told them apart no better than one constant does. Hydrogenated silicon came out at a third of the measured value, and a bulk diamond-like carbon at under a tenth. Three carbon films read 0.8 to 1.5 at room temperature, and 0.4 to 0.9 at 100 K.", "numerical_tests": "In tests on ten networks' cells, more k-points moved the value at 300 K by 1% or less, and the Born charges' forces by up to 3%. Twice the atoms raised silicon's by 11%. VASP's force constants, with our own sum, agreed within about 1% in one cell.", "cautions": ["Some of these results are doubtful; see the notes after them."], "at_300_k_w_per_m_k": 0.951, "its_standard_error_over_the_cells": 0.02, "by_cell_at_300_k_w_per_m_k": {"1": 0.975, "2": 0.871, "3": 0.931, "4": 1.03, "5": 0.981, "6": 0.918}, "thermal_diffusivity_at_300_k_mm2_per_s": 0.501, "by_temperature_w_per_m_k": {"100 K": 0.391, "150 K": 0.593, "200 K": 0.746, "250 K": 0.862, "300 K": 0.951, "400 K": 1.07, "500 K": 1.15, "600 K": 1.2}, "notes_on_the_results": {"cautions": ["In cells 1, 2, 4, 5 and 6, halving or doubling the Gaussian changes the value at 100 K by 10 to 14%."]}}, "minimum_thermal_conductivity": {"method": "Cahill and Pohl's formula, for comparison, with the speeds of sound from Voigt's averages of VASP's r²SCAN+rVV10 elastic constants. For those a learned potential proposed how the ions follow a strain.", "known_error": "For 17 films, the value at 300 K was a median 0.75 of the measured one, and 0.55 to 1.5 for eight in ten. It told them apart no better than one constant does.", "longitudinal_and_transverse_speeds_km_per_s": [9.16, 5.19], "at_300_k_w_per_m_k": 1.7, "at_high_temperature_w_per_m_k": 2.6}, "thermodynamics": {"method": "Our harmonic sums over the same r²SCAN+rVV10 modes of our DFT code, at constant volume.", "known_error": "They weren't checked against measurements. They leave out anharmonicity, expansion, the glass transition and the configurational entropy.", "heat_capacity_j_per_g_k": {"100 K": 0.215, "150 K": 0.388, "200 K": 0.556, "250 K": 0.716, "300 K": 0.864, "400 K": 1.12, "500 K": 1.31, "600 K": 1.46}, "vibrational_entropy_at_300_k_j_per_k_and_mole_of_atoms": 7.42, "zero_point_energy_mev_per_atom": 184.0}, "vibrations": {"method": "Our sums over the same harmonic r²SCAN+rVV10 modes and Allen–Feldman diffusivities of our DFT code, with the cells pooled. A participation ratio is 1 where all atoms share a mode's energy equally.", "known_error": "They weren't checked against measurements. In four cells of various glasses, VASP's wavenumbers agreed within about 5 cm⁻¹ (root mean square). So small a cell describes the lowest band poorly, and overstates a localised mode's participation ratio.", "columns": ["per cent of the modes", "their mean diffusivity in mm²/s", "per cent of the conductivity at 300 K", "their mean participation ratio at Γ", "per cent of the infrared intensity at Γ, by the Born charges of cell 6"], "by_wavenumber_per_cm": {"0 to 200": [6.9, 1.006, 34.0, 0.29, 0.6], "200 to 400": [15.4, 0.589, 38.8, 0.32, 4.8], "400 to 600": [13.1, 0.389, 16.5, 0.32, 11.8], "600 to 800": [14.0, 0.252, 7.7, 0.28, 20.8], "800 to 1000": [11.3, 0.129, 1.9, 0.16, 23.0], "1000 to 1200": [11.2, 0.093, 0.8, 0.14, 9.6], "1200 to 1400": [10.7, 0.061, 0.3, 0.13, 6.1], "1400 to 1600": [6.7, 0.031, 0.0, 0.08, 7.3], "1600 to 1800": [1.0, 0.008, 0.0, 0.04, 12.2], "2000 to 2200": [0.1, 0.0, 0.0, 0.01, 0.3], "2200 to 2400": [0.6, 0.0, 0.0, 0.01, 1.0], "2400 to 2600": [0.1, 0.0, 0.0, 0.01, 0.1], "2800 to 3000": [1.9, 0.001, 0.0, 0.01, 0.4], "3000 to 3200": [6.3, 0.002, 0.0, 0.01, 1.7], "3200 to 3400": [0.6, 0.001, 0.0, 0.01, 0.3]}}, "run_times": ["r²SCAN+rVV10 relaxation, perturbation theory and Allen–Feldman sums in our DFT code, 5 runs (123 to 126 atoms): 484 to 610 s each on 16 vCPUs (AMD EPYC).", "r²SCAN+rVV10 relaxation, perturbation theory with a field and Allen–Feldman sums in our DFT code (124 atoms): 729 s on 16 vCPUs (AMD EPYC)."]}